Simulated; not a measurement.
{"formula": "HgZn3S4", "space_group": "Pmn2_1", "property": "lattice thermal conductivity", "of": {"temperature_K": 600}, "method": {"name": "the phonons' Boltzmann equation with three-phonon, four-phonon and isotope scattering, and wave-like tunnelling between branches, on forces from r²SCAN", "program": "The DFT code, phono3py 4.13 and FourPhonon 1.3, with our own scripts for the force constants", "known_error": "In our tests near 300 K, some in PBEsol, crystals that were too anharmonic for this method or had imaginary modes came out at 0.3 to 4 times the measured value."}, "notes": ["Hg and Zn are ordered here on sites with like surroundings, over which a real sample may mix them at random. The conductivity is the ordered model's. Scattering by disorder is left out, so the disordered alloy's may be several times lower, above all where it mixes unlike masses.", "An element's sites are numbered in the order in which the structure lists them.", "Wavevectors q are in the reciprocal axes of the conventional cell.", "The values leave out spin–orbit coupling.", "The remaining notes are on the crystal's structure and ground state.", "The gap in r²SCAN is typically 20 to 30% too narrow, by our tests."], "caution": "Some of these results are doubtful; see the notes after them.", "structure": {"cell": {"a": 7.788, "b": 6.739, "c": 6.4}, "sites": [["Hg", "2a", 0, 0.1646, 0], ["Zn", "2a", 0, 0.8254, 0.495], ["Zn", "4b", 0.2494, 0.3358, 0.4933], ["S", "2a", 0, 0.1605, 0.3981], ["S", "2a", 0, 0.8086, 0.86], ["S", "4b", 0.2352, 0.657, 0.3584]], "relaxed_in": "r²SCAN", "starting_structure": "a calculated one from the Alexandria database"}, "values": {"conductivity_W_per_m_K": null}, "ground_state": {"method": "r²SCAN", "program": "dft", "energy_above_hull_meV_per_atom": 16, "magnetic_order": "none"}, "notes_on_the_results": {"notes": ["The conductivity isn't settled, since in displacements as large as thermal motion's at 600 K the cubic forces are 30.8% of the harmonic ones, and we trust force constants of the lattice at rest only up to 30%. Its phonons' widths are on average 4.1% of their frequencies. The fitted force constants give no imaginary phonon.", "The solution itself came to 1.84 W/(m K), as a mean over directions. That and the figures below may be far off, and count as no values. In our tests, crystals that were too anharmonic mostly came out at 0.4 to 0.9 times their measured conductivities, but CuI at 4 times. The force constants were fitted to the forces in 86 randomly displaced supercells, with Born charges found by perturbation theory with r²SCAN.", "By direction, the solution came to 2.01 W/(m K) along a, 1.74 along b and 1.75 along c.", "The heat capacity is 1.93 MJ/(m³ K). In displacements as large as classical thermal motion's, the cubic forces are 31% of the harmonic ones. The strongest bonds set that figure, which says little of a loosely held atom. Over all the modes, most of which carry little heat, the phonons' widths are on average 4.1% of their frequencies, and would be 2.7% without four-phonon scattering. Four-phonon collisions make 31% of the scattering of those that carry the heat.", "Half of the heat is carried by phonons below 28 cm⁻¹, and nine tenths below 124, in a spectrum that reaches 340 and whose widest gap runs from 184 to 242. Half is carried by free paths of over 43 nm, in modes that hold 0.33% of the heat capacity. Half is carried by phonons that are faster than 2.0 km/s, and half by those that live longer than 20 ps. These medians follow whichever modes still carry the heat, so more scattering can raise them.", "By frequency, in steps of 20 cm⁻¹ from zero, the shares of the heat are 31, 32, 2, 8, 8, 7 and 7%, with 5% above 140. By branch, counted from the lowest at each wavevector, the first 6 carry 27, 28, 7, 1, 1 and 0%, and the other 42 together 35%.", "These are the 8 modes with the largest shares of the heat on this mesh of 441 wavevectors, each with its number of equivalent wavevectors, its frequency, speed and lifetime, and their joint share: branch 2 at q = (1/7, 0, 0), ×2, 14 cm⁻¹, 2.2 km/s, 180 ps, 5.4%; branch 2 at q = (0, 1/7, 0), ×2, 16 cm⁻¹, 2.1 km/s, 150 ps, 4.6%; branch 1 at q = (1/7, 0, 0), ×2, 13 cm⁻¹, 2.0 km/s, 170 ps, 4.2%; branch 1 at q = (1/7, 1/7, 0), ×4, 20 cm⁻¹, 2.0 km/s, 80 ps, 3.5%; branch 2 at q = (0, 0, 1/9), ×2, 12 cm⁻¹, 2.0 km/s, 150 ps, 3.2%; branch 1 at q = (0, 1/7, 0), ×2, 15 cm⁻¹, 2.0 km/s, 110 ps, 3.1%; branch 1 at q = (1/7, 0, 1/9), ×4, 18 cm⁻¹, 2.0 km/s, 68 ps, 2.9%; branch 2 at q = (0, 1/7, 1/9), ×4, 23 cm⁻¹, 2.4 km/s, 43 ps, 2.9%. The modes nearest Γ also stand for the longer waves that the mesh misses, so their shares, and those of the lowest frequencies, depend on the mesh. The four-phonon rates are sampled at random, so the lifetime and share of a mode that is scattered mostly that way can be far off.", "It would be 54% higher without four-phonon scattering, 1% higher with one isotope of each element, and the same by relaxation times, which treat every collision as resisting the flow. Tunnelling between modes gives 10% of it, or 0.19 W/(m K), which is left out of the shares of the heat above. Our own correction for the longest sound waves, which phono3py's mesh samples poorly, gives 17% of the conductivity. In grains of 100 nm, whose walls scatter every phonon, it is 1.21 W/(m K), or 66% as much. Of the heat in those grains, tunnelling aside, half is carried below 70 cm⁻¹ and nine tenths below 135, and the lowest three branches carry 43%. With the bulk crystal's tunnelling, the conductivity within such a grain is 1.30 W/(m K) along a, 1.06 along b and 1.27 along c. Tunnelling isn't calculated again for the mean values without four-phonon scattering, with one isotope of each element and in grains, but is held at 0.19 W/(m K).", "By the fitted force constants, the lowest optical mode at Γ is 38 cm⁻¹, moving the atoms mostly along a, with 83% of its kinetic energy on Hg; and the lowest mode of the waves that double the cell, at q = (0, 1/2, 0), is 34 cm⁻¹, moving the atoms mostly along a, with 74% of its kinetic energy on Hg, 14% on Zn (10% on Zn2) and 12% on S. Under 40 cm⁻¹ the fit can be off by tens of cm⁻¹, and can hide a weak instability.", "At 600 K its phonons are strongly damped. Heat then also shifts their frequencies, which is left out, and can change the value by a third or more.", "A separate calculation of its harmonic spectrum, by frozen waves, found no imaginary mode at its own wavevectors."]}, "run_times": {"this_property": ["Drawing of randomly displaced supercells: 1 s on 4 vCPUs (Intel Xeon).", "r²SCAN single point, 90 runs: from 10 s (64 atoms, 4 k-points) to 41 s (80 atoms, 9 k-points) on 16 vCPUs (AMD EPYC), summing to 29 min.", "r²SCAN DFPT permittivity and Born charges with their ground state (16 atoms, 48 k-points, further k-points of its own for the field's response): 68 s on 16 vCPUs (AMD EPYC).", "phono3py and FourPhonon, phonon Boltzmann transport with three-phonon scattering and randomly sampled four-phonon processes, after a fit of force constants to given forces (16 atoms, 441 three-phonon q-points): 4.1 min on 16 vCPUs (AMD EPYC).", "Together these used 9.1 vCPU-hours."]}}